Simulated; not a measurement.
{"formula": "MgIn2F8", "space_group": "C2/m", "property": "band gap under pressure", "method": {"name": "r²SCAN, from cells of slightly less and more volume with the shape and atoms relaxed, at 0 K", "program": "dft", "known_error": "In our tests of r²SCAN on nine mostly stiff crystals without moments, the gap's dE/d ln V was on average 1.0 eV from the measured one and its dE/dP 7 meV per GPa, though a soft crystal's error per GPa can be many times that."}, "notes": ["The remaining notes are on the crystal's structure and ground state.", "The gap of a halide in r²SCAN is typically 25 to 35% too narrow, by our tests."], "caution": "Some of these results are doubtful; see the notes after them.", "values": {"gap_slope_with_pressure_meV_per_GPa": 7.7, "gap_slope_with_log_volume_eV": -0.53, "least_direct_gap_slope_with_log_volume_eV": null, "hydrostatic_bulk_modulus_GPa": 69.6}, "structure": {"cell": {"a": 8.786, "b": 6.647, "c": 4.844, "beta": 106.1}, "sites": [["Mg", "2a", 0, 0, 0], ["In", "4i", 0.3212, 0, 0.5779], ["F", "4i", 0.1472, 0, 0.7768], ["F", "4i", 0.4294, 0, 0.2357], ["F", "8j", 0.1439, 0.1943, 0.2746]], "relaxed_in": "r²SCAN", "starting_structure": "a calculated one from the Alexandria database"}, "ground_state": {"method": "r²SCAN", "program": "dft", "energy_above_hull_meV_per_atom": 22, "band_gap_eV": 4.96, "magnetic_order": "none"}, "notes_on_the_results": {"notes": ["With 2% less and more volume (steps of 0.02 in ln V), and the shape and atoms relaxed, the pressure changes by +1.43 and −1.35 GPa, which is a bulk modulus of 69.6 GPa. Each 1% of volume changes a by −0.02%, b by 0.21% and c by 0.75%, and the angles too.", "The r²SCAN gap changes by +8 meV when squeezed and by −14 meV when stretched, so dE/d ln V is −0.53 eV and dE/dP is 7.7 meV per GPa. The two sides differ, so that slope is rough.", "The least direct gap changes by −2 meV when squeezed and by −15 meV when stretched. Those make no single slope. The squeezed side alone gives a dE/d ln V of 0.10 eV and the stretched side −0.76, and neither counts as a result.", "A slope of under 1 eV in the volume is within the method's error, so even its sign is unsure."]}, "run_times": {"this_property": ["r²SCAN relaxation in a fixed cell, 7 runs (11 atoms, 288 k-points): from 8 s (3 steps) to 16 s (4 steps) on 16 vCPUs (AMD EPYC), summing to 86 s.", "r²SCAN single point with band energies, 3 runs (11 atoms, 64 k-points): from 8 s to 9 s (both of those: bands at 80 k-points) on 4 vCPUs (AMD EPYC), summing to 25 s.", "Together these used 25 vCPU-minutes."]}}